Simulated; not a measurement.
{"formula": "La2Ir4AuSb3", "space_group": "P-4m2", "property": "relaxed structure and formation energy", "method": {"name": "r²SCAN", "program": "our DFT code", "known_error": "On compounds other than oxides and halides in our tests, it missed measured formation enthalpies by 0.06 eV per atom and volumes by 1.6% on average. Its competing phases and elements may have used any of our builds. Put on one zero, their energies agreed within 0.13 meV per atom in nine of ten, but about one magnetic run in fifty ended in another state."}, "notes": ["A learned potential took the relaxation's first steps, and DFT finished it. No distortion of lower symmetry was looked for, except any that an order of spins or orbitals brings, so the crystal may be unstable against one.", "The values with spin–orbit coupling rest on a further run, with no atom moved. All the others leave it out. In our tests on six compounds, our DFT code and VASP differed by 0.01 eV per atom on average in the coupling's effect on the formation energy.", "The hull is built from a list of measured and predicted phases of these elements, in the same method. Most of those were relaxed by a learned potential and then loosely by DFT, which in a few left the potential's cell as it was.", "In our tests the cohesive energies of 22 transition metals missed by 0.4 eV per atom on average, and a compound carries its elements' errors in proportion.", "The states at the Fermi level are averaged over about 0.1 eV.", "A label such as Ir1 counts that element's sites, in the structure's order.", "The formation energy is relative to double hcp La, fcc Ir, fcc Au and rhombohedral Sb.", "Our list of phases has no other structure of this formula, so none was compared."], "values": {"formation_energy_eV_per_atom": -0.661, "energy_above_hull_meV_per_atom": 64, "cohesive_energy_eV_per_atom": 5.4, "band_gap_eV": 0.0, "states_at_fermi_level_per_eV_per_atom": 0.31, "unenhanced_sommerfeld_coefficient_mJ_per_K2_per_mol_of_atoms": 0.74, "density_g_per_cm3": 12.49, "volume_Å3_per_atom": 21.39, "magnetic_order": "none", "formation_energy_with_spin_orbit_eV_per_atom": -0.645, "band_gap_with_spin_orbit_eV": 0.0, "states_at_fermi_level_with_spin_orbit_per_eV_per_atom": 0.36, "dimensions_of_bonding": 3, "is_polar": false, "nearest_neighbours_Å": {"Ir–Sb": 2.52, "Ir–Au": 2.68, "La–Ir": 3.31}, "neighbours": {"La": "8 Ir (4 at 3.31 and 4 at 3.62 Å), 6 Sb (4 at 3.42 and 2 at 3.44 Å) and 2 Au at 3.44 Å", "Ir1 and Ir2": "4 Sb at 2.65 Å, 4 Ir at 3.11 Å and 4 La at 3.62 Å", "Ir3": "3 Sb (1 at 2.52 and 2 at 2.68 Å), 2 Au at 2.68 Å and 4 La at 3.31 Å", "Au": "4 Ir at 2.68 Å, 4 Sb at 3.11 Å and 4 La at 3.44 Å [distorted cuboctahedron]", "Sb1": "4 Ir at 2.68 Å, 4 Au at 3.11 Å and 4 La at 3.44 Å [distorted cuboctahedron]", "Sb2": "5 Ir (1 at 2.52 and 4 at 2.65 Å) and 4 La at 3.42 Å"}, "lowest_mixture_of_other_formulas": [{"formula": "La2Ir3Sb4", "space_group": "Pnma", "share_of_atoms": 0.675, "formation_energy_eV_per_atom": -0.86, "structure_is_from": "the Materials Project"}, {"formula": "Ir", "share_of_atoms": 0.13}, {"formula": "La14Au51", "space_group": "P-6", "share_of_atoms": 0.128, "formation_energy_eV_per_atom": -0.712, "structure_is_from": "the Materials Project"}, {"formula": "LaIr2", "space_group": "Fd-3m", "share_of_atoms": 0.068, "formation_energy_eV_per_atom": -0.781, "structure_is_from": "the Materials Project"}], "energy_above_that_mixture_meV_per_atom": 64}, "structure": {"cell": {"a": 4.403, "c": 11.032}, "sites": [["La", "2g", 0, 0.5, 0.2606], ["Ir", "1a", 0, 0, 0], ["Ir", "1b", 0.5, 0.5, 0], ["Ir", "2g", 0, 0.5, 0.6379], ["Au", "1c", 0.5, 0.5, 0.5], ["Sb", "1d", 0, 0, 0.5], ["Sb", "2g", 0, 0.5, 0.8668]], "relaxed_in": "r²SCAN", "before_relaxation": {"source": "a calculated one from the Alexandria database", "space_group": "P-4m2", "cell": {"a": 4.396, "c": 11.245}, "sites": [["La", "2g", 0, 0.5, 0.262], ["Ir", "1a", 0, 0, 0], ["Ir", "1b", 0.5, 0.5, 0], ["Ir", "2g", 0, 0.5, 0.6419], ["Au", "1c", 0.5, 0.5, 0.5], ["Sb", "1d", 0, 0, 0.5], ["Sb", "2g", 0, 0.5, 0.8675]]}}, "notes_on_the_results": {"notes": ["No lower state came from starting with parallel spins."]}, "run_times": {"relaxation_and_ground_state": ["The learned potential PET-MAD, first guess at the structure, which DFT may not use (10 atoms): 13 s on 4 vCPUs (AMD EPYC).", "Our DFT code, r²SCAN single point, 5 runs (10 atoms): from 13 s (144 k-points, light settings) to 28 s (384 k-points) on 4 vCPUs (Intel Xeon), summing to 1.9 min.", "Our DFT code, r²SCAN relaxation (10 atoms, 196 k-points, 7 steps): 14 s on 16 vCPUs (AMD EPYC).", "Our DFT code, r²SCAN single point with band energies (10 atoms, 200 k-points, bands at 121 k-points): 30 s on 16 vCPUs (Intel Xeon).", "Our DFT code, r²SCAN single point with density of states (10 atoms, 147 k-points, 1,176-point k-mesh for the density of states): 9 s on 16 vCPUs (AMD EPYC).", "Our DFT code, r²SCAN+SOC single point with density of states (10 atoms, 147 k-points, 1,176-point k-mesh for the density of states): 72 s on 16 vCPUs (Intel Xeon).", "Together these used 42 vCPU-minutes."]}}